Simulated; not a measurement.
{"step": "CH4* → CH3* + H*", "face": "C54-TiSi₂(111)", "about": "Part of a network of reactions for the thermal atomic layer deposition of TiSi2 on itself. The slab was cut from the crystal at rev-vdW-DF2's lattice (a = 4.805, b = 8.267, c = 8.541 Å), and is 6.9 Å thick, with its lowest 42% of atoms held and Si outermost. In rev-vdW-DF2 it had the lowest surface energy of 26 endings of 9 low-index faces that aren't polar, each in its smallest cell, at chemical potentials midway between those of the film's equilibria with its two neighbouring solids. In rev-vdW-DF2's tests of this slab with Cl, CO and an adatom, a finer k-mesh than the energies' moved an energy of adsorption by up to 0.01 eV (1.1%), a wider cell (where the site was the same) by 0.006 eV (0.5%), and more held layers by 0.04 eV (3.5%), where the percentages are of those energies' mean size. The film is taken to be this form of the crystal, though it may grow in another, or be amorphous.", "method": "Plane-wave PAW DFT in our DFT code. rev-vdW-DF2 made the structures and vibrations, from starts that learned potentials proposed, and r²SCAN+rVV10, optB88-vdW and RPBE are single points on those structures. optB88-vdW is close kin to rev-vdW-DF2, so their agreement shows little, and RPBE has no dispersion, so it binds large fragments too weakly. A star marks what is adsorbed. Each fragment is alone in its cell on a clean face, where a film that grows is crowded and rough. Energies are electronic, with no zero-point energy unless they say so. The slab is Ti24Si48, with its lowest 30 atoms held, in a cell of 1.36 nm² by 25 Å, with a dipole correction. Its k-mesh is 2×2 shifted for structures and 3×3 for energies, which are extrapolated from a Gaussian smearing of 0.2 eV. Each energy had a search for lower electronic states. rev-vdW-DF2's also tested for a magnet, and the other methods have spin only where it found one. Wavenumbers are with the slab held still, so by the reduced mass the stretch of a bond to one of its atoms is too low, by up to about half where that atom is much the lighter. Reactants and products are each at their lowest found, and apart, from runs that aren't among those timed here. Free molecules and solids were relaxed in rev-vdW-DF2 too, in cells and meshes of their own, and each method has one cutoff for them and the slab. Atoms count as bonded within 1.22 times the sum of their covalent radii plus 0.1 Å, and hollows of different stacking aren't told apart.", "search": "The learned potential PET-MAD began 18 scans and 40 guesses with the bonds half made, and refined the lowest, which it also tried at 24 other places. Another learned potential climbed from 32 copies of the lowest tops. DFT tried 2 of the lowest paths, and a lower one may exist. Moves between sites and conformers are taken to be faster than the step. One calculator jumped between all these structures, which is the likely cause of any warning on its trajectory's energy.", "known_errors": ["Against 15 barriers of small molecules on Ru, Rh, Ir and NiAl, derived from measurements (three are those of functionals that match molecular beams, one of them RPBE), the mean absolute error was 0.41 eV (46% of the mean size) in rev-vdW-DF2, 0.50 (55%) in r²SCAN+rVV10, 0.35 (39%) in optB88-vdW and 0.16 (18%) in RPBE. On average rev-vdW-DF2 put the 7 from the gas 0.56 eV (77%) too low, the 5 splittings on the surface 0.29 eV (31%) too low and the 3 recombinations 0.28 eV (22%) too high. In rev-vdW-DF2, 29 differences between them of over 0.2 eV (0.87 on average) were 58% off, and 86% had the right sign. So rev-vdW-DF2 missed our pass mark (0.2 eV and 25%, with differences under 50% off and 85% right in sign). RPBE met it. Trends between faces are barely tested. No measured case had a halogen, a precursor or a large ligand, or was on Mo or a silicide.", "A random 162 steps were searched again on PET-MAD alone, about three times as hard and from another seed. In rev-vdW-DF2 its top was over 0.1 eV lower (about 14% of a typical barrier) in 24, and that much higher in 11. Only 10 of the lower ones were converged saddles that lead to the products, and those were at most 0.5 eV lower.", "As a test of the program alone, VASP made r²SCAN+rVV10 single points on the same structures for 1099 steps of smaller fragments without spin. Its barriers differed from our DFT code's by a mean 0.004 eV (0.6% of their mean size), and by at most 0.03."], "outcome": "The top is a saddle that was converged on DFT's forces, with a negative curvature along its mode. DFT relaxations from its two sides gave the structures before and after it. Those could stop at 0.05 eV/Å, so either may be a shelf and no true minimum.", "top_above_the_reactants_eV": {"rev-vdW-DF2": 1.38, "r²SCAN+rVV10": 1.44, "optB88-vdW": 1.46, "RPBE": 1.71, "range": "0.33 eV, 22% of their mean size (0.08 eV without RPBE)"}, "top_above_the_free_molecule_eV": {"rev-vdW-DF2": 1.25, "r²SCAN+rVV10": 1.31, "optB88-vdW": 1.29, "RPBE": 1.77, "range": "0.52 eV, 37% of their mean size (0.06 eV without RPBE)", "signs": "agree"}, "reaction_energy_eV": {"rev-vdW-DF2": 0.15, "r²SCAN+rVV10": 0.08, "optB88-vdW": 0.22, "RPBE": 0.47, "range": "0.39 eV, 170% of their mean size (0.14 eV without RPBE)", "signs": "agree"}, "rates": {"about": "By transition-state theory, at kT/h over the highest in free energy of the top and the two sides, with no tunnelling, diffusion or count of equivalent paths. Where two fragments meet, a constant is per site, and is to be multiplied by both coverages. The adsorbate's atoms vibrate harmonically on a rigid slab, with imaginary modes and those under 50 cm⁻¹ raised to that, which understates the entropy of what is loosely bound.", "°C": [200, 300, 400], "forward": {"rev-vdW-DF2_zero_point_change_to_the_top_eV": -0.11, "rev-vdW-DF2_prefactor_over_the_top_at_300_°C_per_s": "5.0e+09", "log10_rate_constant_per_s": {"rev-vdW-DF2": [-3.8, -1.5, 0.1], "r²SCAN+rVV10": [-4.4, -2.0, -0.3], "optB88-vdW": [-4.6, -2.2, -0.4], "RPBE": [-7.3, -4.4, -2.4], "range": [3.5, 2.9, 2.5], "range_without_RPBE": [0.8, 0.7, 0.5]}}, "backward": {"rev-vdW-DF2_zero_point_change_to_the_top_eV": -0.03, "rev-vdW-DF2_prefactor_over_the_top_at_300_°C_per_s": "6.3e+12", "log10_rate_constant_per_s": {"rev-vdW-DF2": [-0.1, 2.2, 3.8], "r²SCAN+rVV10": [-1.4, 1.1, 2.9], "optB88-vdW": [-0.2, 2.1, 3.8], "RPBE": [-0.2, 2.1, 3.7], "range": [1.3, 1.1, 0.9], "range_without_RPBE": [1.3, 1.1, 0.9]}}, "from_the_gas": {"about": "Of an ideal gas that is trapped at every collision, and then either leaves or takes this step, on 15 sites a nm².", "collisions_per_site_and_s_at_10_Pa": [20000.0, 18000.0, 17000.0], "log10_chance_per_collision": {"rev-vdW-DF2": [-15.2, -12.9, -11.3], "r²SCAN+rVV10": [-15.7, -13.4, -11.7], "optB88-vdW": [-15.6, -13.2, -11.6], "RPBE": [-20.7, -17.5, -15.2], "range": [5.5, 4.6, 3.9], "range_without_RPBE": [0.5, 0.5, 0.4]}}}, "in_rev-vdW-DF2": {"apart": {"CH4*": "no bond to the slab", "CH3*": "C to 1 Si", "H*": "H to 1 Si and 1 Ti"}, "along_the_path": {"before": {"eV_against_the_top_on_the_structures_mesh": -1.38, "parting_C1–H2_Å": 1.1, "bonded": "no bond to the slab"}, "top": {"eV_against_the_top_on_the_structures_mesh": 0.0, "parting_C1–H2_Å": 1.81, "bonded": "C to 1 Ti; H to 1 Si and 1 Ti"}, "after": {"eV_against_the_top_on_the_structures_mesh": -1.06, "parting_C1–H2_Å": 2.7, "bonded": "C to 1 Si; H to 1 Si and 1 Ti"}}, "at_the_top": {"bonds_to_the_slab_Å": {"C1–Ti(s)": [2.5], "H2–Si(s)": [1.66], "H2–Ti(s)": [1.84]}, "own_bonds_Å": {"C1–H3": 1.1, "C1–H4": 1.1, "C1–H5": 1.1}, "bader_charge_e": -0.74, "bader_charges_e": {"C1": -0.3, "H2": -0.45, "H3": -0.0, "H4": 0.01, "H5": 0.0}, "work_function_eV": {"clean": 4.68, "with_it": 4.61}, "d_band_centre_of_the_bonded_atoms_when_clean_eV": 1.13, "largest_move_of_a_slab_atom_Å": 0.16, "wavenumbers_cm-1": "276i 128 263 283 392 517 706 1027 1117 1389 1405 1421 2923 3012 3034", "structure_Å": "C1 0.00 0.00 1.64; H2 1.22 -0.61 0.46; H3 -0.06 -0.98 2.13; H4 -0.92 0.57 1.82; H5 0.85 0.55 2.07; Ti(s) 0.17 0.16 -0.84; Si(s) 2.10 -1.39 -0.71"}}, "notes": ["No barrier was sought between the gas and its adsorbed state."], "run_times": ["a search for a fragment's poses with the learned potential PET-MAD (77 atoms): 110 s on 16 vCPUs (AMD EPYC).", "a search for a step's saddles with the learned potential PET-MAD (77 atoms): 1,106 s on 16 vCPUs (AMD EPYC).", "rev-vdW-DF2 search for a saddle and its ends in our DFT code, with the learned potential PET-MAD choosing the steps (77 atoms): 647 s on 16 vCPUs (AMD EPYC).", "rev-vdW-DF2 relaxation of a slab in our DFT code (72 atoms): 25 s on 16 vCPUs (AMD EPYC).", "rev-vdW-DF2 single point on a slab in our DFT code, with a search for lower electronic states, 3 runs (72 to 77 atoms): 14 to 291 s each on 16 vCPUs (AMD EPYC).", "r²SCAN+rVV10 single point on a slab in our DFT code, with a search for lower electronic states, 2 runs (72 to 77 atoms): 85 to 153 s each on 16 vCPUs (AMD EPYC).", "optB88-vdW single point on a slab in our DFT code, with a search for lower electronic states, 2 runs (72 to 77 atoms): 27 to 59 s each on 16 vCPUs (AMD EPYC).", "RPBE single point on a slab in our DFT code, with a search for lower electronic states, 2 runs (72 to 77 atoms): 19 to 40 s each on 16 vCPUs (AMD EPYC).", "searches for saddles and their ends with a learned potential, and not DFT (77 atoms): 18 s on one shared H100.", "rev-vdW-DF2 force constants of an adsorbate by finite differences in our DFT code (77 atoms): 401 s on 16 vCPUs (AMD EPYC)."]}